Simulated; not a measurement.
{"formula": "InBr3", "space_group": "R-3", "property": "point defect", "of": {"defect": "Zr on In's site"}, "method": {"name": "r²SCAN+rVV10 supercell at one k-point, searched from several starting structures in PBEsol, corrected for its size, and set against HSE06's band edges", "program": "VASP 6.6.1, with our DFT code for the band edges and the permittivity, and pydefect 0.10.1 for the correction"}, "notes": ["Charges from +1 to −3 were calculated, in a supercell of 48 atoms whose images lie 12.0 Å apart. There, at one mean-value k-point, away from Γ, VASP relaxed 16 defect structures with PBEsol, and then, with r²SCAN+rVV10, the best at each charge that the defect held. A relaxation stops, often at its first step in the second functional, once it is predicted to gain under 4 meV more in the first or 8 meV in the second, and that gain is counted. One that runs out of steps may have up to 50 meV left. The size correction (after Kumagai and Oba) uses a static permittivity of 4.3 to 8.5 by axis.", "The remaining notes are on the crystal's structure and ground state.", "The gap of a halide in r²SCAN+rVV10 is typically 25 to 35% too narrow, by our tests."], "caution": "Some of these results are doubtful; see the notes after them.", "values": {"host_band_gap_eV": 3.81, "stable_charges": [1, 0, -1], "transition_levels": [{"charges": "+1/0", "above_valence_band_eV": 2.96, "below_conduction_band_eV": 0.84}, {"charges": "0/-1", "above_valence_band_eV": 3.5, "below_conduction_band_eV": 0.31}], "formation_energy_with_fermi_level_at_valence_band_top_eV": {"+1": -2.29, "0": 0.67, "-1": 4.17, "-2": 8.13, "-3": 12.19}, "formation_energy_with_fermi_level_in_mid_gap_eV": -0.39, "growth_for_these_energies": {"favours_the_defect": "most", "chemical_potentials_from_elements_at_0_K_eV": {"Zr": -3.09, "In": -0.41}, "in_equilibrium_with": ["solid ZrBr₄ (structure by analogy)", "solid In₂ZrBr₆ from the Materials Project"]}, "unpaired_electrons": {"+1": 0, "0": 1, "-1": null}, "capture_of_a_carrier": {"charge_before": 0, "captures": "hole", "zero_phonon_line_eV": 2.97, "relaxation_energy_eV": 0.48, "mean_phonon_energy_meV": 19, "huang_rhys_factor": 25.0, "classical_barrier_to_nonradiative_capture_eV": 3.17, "emission_peak_if_radiative_eV": 2.48, "emission_width_at_300_K_eV": 0.38}}, "structure": {"cell": {"a": 6.721, "c": 18.9}, "sites": [["In", "6c", 0, 0, 0.1662], ["Br", "18f", 0.0011, 0.3467, 0.418]], "relaxed_in": "r²SCAN+rVV10", "starting_structure": "a calculated one from the Open Quantum Materials Database"}, "ground_state": {"method": "r²SCAN+rVV10", "program": "our DFT code", "energy_above_hull_meV_per_atom": 0, "magnetic_order": "none"}, "notes_on_the_results": {"notes": ["Aligned by the mean electrostatic potential, HSE06's valence-band top lies 0.45 eV below r²SCAN+rVV10's, and its conduction-band bottom 0.19 eV above r²SCAN+rVV10's, whose gap is 3.17 eV with the supercell's settings. Unless it is said below, a deep level stays put while those edges move, so its depth changes by that edge's shift.", "At a charge of +1, it has 6 Br at 2.65 Å, where In had 6 Br at 2.69 Å. At a charge of 0, with one unpaired electron and 74% of the atoms' spin on one Zr and one In, it has 6 Br at 2.60 to 2.75 Å, where In had 6 Br at 2.69 Å. At a charge of −1, it has 6 Br at 2.53 to 2.76 Å, where In had 6 Br at 2.69 Å.", "At a charge of −3 it or the atoms near it can rearrange, but the best such structure that was found misses being stable by 0.40 eV where it comes nearest: it has 6 Br at 2.55 to 2.78 Å, where In had 6 Br at 2.69 Å.", "At a charge of 0 the defect can capture a hole from the valence-band top, which frees 2.97 eV. The atoms then move, by 3.7 amu^½ Å in mass-weighted distance, and give 0.48 eV to phonons, so the emission peaks at 2.48 eV. Of that relaxation, 0.18 eV is the correction for the cell's size, mostly for the ions' polarisation beyond it. The motion and its forces are only those within the cell. By the forces that set off that motion, the phonons' mean energy is 19 meV, and so the Huang–Rhys factor is 25. That makes the band 0.23 eV wide at half its height in the cold, and 0.38 eV at 300 K. The two states' parabolas cross 3.2 eV up, which is the classical barrier to capture without light. Any error in HSE06's gap passes into these energies. Stiff modes rule the phonons' mean energy, so the Huang–Rhys factor is a lower bound. The hole is taken from its band's edge, though by this method it first traps itself in this crystal, by 0.57 eV, which would lower the zero-phonon line by as much. In our tests in GaN, this method's emission peaks were 0.15 to 0.9 eV too low.", "Where Zr has a partly filled d or f shell, its levels are less sure, since r²SCAN misplaces such a shell. The spin isn't settled, since with two unpaired electrons the charge of −1 lies only about 0.13 eV higher than with none.", "Br₂ is taken as no richer than at 1000 K and 1 bar, and all else is at 0 K. With the Fermi level less than 2.29 eV above the valence-band top its energy is below zero, so it would form until it had pushed the Fermi level back.", "The size correction reaches 1.5 eV, so the energy at a charge of −3 is less sure. By this method, the last electron at a charge of −1 is bound hardly more deeply, if at all, than one that traps itself in the perfect crystal, which gains 0.37 eV with its self-interaction avoided. So it may belong or pass to the host, and that charge may not be stable. Each charge's spin was chosen at a k-point that splits degenerate levels, and in PBEsol unless another came close there, so a higher one may be the true one. Only the nearest neighbours are listed, so longer bonds may be left out. HSE06 often makes so wide a gap too narrow, by a few tenths of an eV or, in the widest, by over 2 eV, so levels may lie further from one edge or both than is given, and one just inside the true gap may be missed. The edges' error also passes into the formation energies of charged states, and of those with a shallow or localised carrier."], "on_the_method": {"known_error": "Twenty donors' levels were 0.15 eV from measured ones on average, but the seven deeper than 0.1 eV were 0.4 off and the worst 1.4; formation energies were 0.5 eV off for Schottky and Frenkel pairs, nearly all in halides, and a like calculation of neutral oxygen vacancies was 0.8 eV off."}}, "run_times": {"this_property": ["Our DFT code, r²SCAN single point, 2 runs (8 atoms): 6 s (50 k-points) and 9 s (196 k-points) on 4 vCPUs (Intel Xeon).", "Our DFT code, r²SCAN single point with band energies, 4 runs (8 atoms): from 6 s (50 k-points, bands at 18 k-points) to 8 s (50 k-points, bands at 41 k-points) on 4 vCPUs (Intel Xeon), summing to 27 s.", "Our DFT code, HSE06 single point with band energies (8 atoms, 25 k-points, bands at 5 k-points): 52 s on 16 vCPUs (Intel Xeon).", "Our DFT code, r²SCAN DFPT Γ-point phonons, permittivity and Born charges with their ground state (8 atoms, 50 k-points, further k-points of its own for the field's response): 34 s on 16 vCPUs (Intel Xeon).", "pydefect, finite-size charge corrections, 21 runs: 1 to 5 s each on 4 vCPUs, summing to 51 s.", "Its runs, timed or not, include those on the perfect crystal, and any on an element, but not those behind its hull of competing phases."]}}